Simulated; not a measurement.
{"formula": "PuFe2Si2", "space_group": "C2/m", "property": "altermagnetism and spin splitting", "method": {"name": "r²SCAN", "program": "dft", "known_error": "Its classing of a given order agreed with a second analysis for all 137 antiferromagnets in our tests, so it is as sure as the calculated order and structure."}, "notes": ["These values belong to the calculated collinear order, which may well not be the real one, and another order would have others.", "The values leave out spin–orbit coupling.", "The remaining notes are on the crystal's structure and ground state.", "A partly filled 5f shell has several states in r²SCAN, and a calculation can end in one that is up to 0.1 eV per atom above the lowest, with another gap and another ranking of the magnetic orders. In our tests, r²SCAN's volumes for metals with moments on plutonium ran from 6% too small to 10% too large. An order of the 5f electrons can distort a crystal far more here than it really does: in our tests it strained a cubic one by 3.5%.", "The moments on plutonium are the spins alone, without the orbital moment, which opposes the spin and is usually as large or larger. The real moments on plutonium, and their order, may be quite different, and in many such metals they vanish. With five 5f electrons plutonium's real moment is about 1 μB at most, and with six it is zero, so a larger spin here doesn't mean a larger real moment.", "DFT can miss strong correlation in the 5f bands of plutonium, so the real states at the Fermi level may be quite different.", "r²SCAN can give a metal moments that are too large, or that the real one lacks, and can choose the wrong order."], "structure": {"cell": {"a": 5.66, "b": 5.587, "c": 5.659, "beta": 118.21}, "sites": [["Pu", "2a", 0, 0, 0], ["Fe", "4h", 0, 0.232, 0.5], ["Si", "4i", 0.388, 0, 0.7552]], "relaxed_in": "r²SCAN", "starting_structure": "a calculated one from the Materials Project"}, "values": {"is_altermagnet": false, "largest_spin_moment_within_a_sphere_μB": 4.78}, "ground_state": {"method": "r²SCAN", "program": "dft", "energy_above_hull_meV_per_atom": 0, "magnetic_order": "antiferromagnetic"}, "notes_on_the_results": {"notes": ["In the calculated order, spins are parallel out to 2.59 Å, and opposed in all of the Fe–Fe pairs at 2.84 Å and in none at 2.99 Å. The real crystal's pattern can be another.", "It isn't an altermagnet, since a translation takes one spin's atoms to the other's, which makes the two spins' bands the same at every k-point. None of the orders that were searched is one.", "The remaining notes are on the crystal's structure and ground state.", "The crystal's relaxation began in space group I4/mmm with 5 atoms in the primitive cell, and didn't keep that symmetry."]}}